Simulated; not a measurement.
{"formula": "Ag2Cr2VS6", "space_group": "C2/m", "property": "orbital make-up of the electronic states", "method": {"name": "r²SCAN, with Löwdin's projections of the states", "program": "our DFT code", "known_error": "In our tests on 61 crystals, our DFT code and VASP agreed within 0.05 eV on a centre and 1 point on a share nine times in ten, but another choice of orbitals often changes a share by 10 to 60% of itself, and typically moves a centre by 0.1 eV, or by 0.3 for an early metal's d and 0.7 for a metal's p."}, "notes": ["Our DFT code projects the states on free atoms' orbitals, made orthogonal by Löwdin's method, and our own script averages over energy, so counts and shares are approximate.", "A shell's centre is the mean energy of the middle 80% of its filled states, over all its element's atoms, and its marks are the means around their 10% and 90% points. Its count includes its share of the bonds, so a formally empty shell has one too.", "The shares of the highest filled and the lowest empty state are means over any states that are degenerate with them. Those within 0.3 eV can differ, since a flatter band nearby can outweigh that state.", "The rest of the states lies in shells that aren't named, such as most elements' outer s, or in no orbital, as between the atoms. Most metals' empty p shells aren't projected on, so their neighbours' counts and shares take in part of that weight.", "The remaining notes are on the crystal's structure and ground state.", "r²SCAN can choose the wrong magnetic order, or give one to a crystal that really has none."], "caution": "The crystal's structure or ground state is in some doubt; see the notes after the results.", "structure": {"cell": {"a": 14.239, "b": 10.538, "c": 5.892, "beta": 87.05}, "sites": [["Ag", "4g", 0, 0.1762, 0], ["Ag", "4h", 0, 0.3508, 0.5], ["Cr", "8j", 0.2478, 0.1585, 0.7515], ["V", "4i", 0.2445, 0, 0.2914], ["S", "4i", 0.1441, 0, 0.6049], ["S", "4i", 0.3367, 0, 0.9172], ["S", "8j", 0.1594, 0.1702, 0.1047], ["S", "8j", 0.1586, 0.3338, 0.5971]], "relaxed_in": "r²SCAN", "starting_structure": "a calculated one from the Alexandria database"}, "values": {"filled_shells": {"Ag 4d": {"electrons_per_atom": 9.8, "centre_eV": -3.56, "lower_mark_eV": -4.9, "upper_mark_eV": -2.3}, "Cr 3d": {"electrons_per_atom": 4.7, "centre_eV": -2.22, "lower_mark_eV": -5.6, "upper_mark_eV": -0.7}, "V 3d": {"electrons_per_atom": 3.6, "centre_eV": -2.36, "lower_mark_eV": -6.1, "upper_mark_eV": -0.3}, "S 3p": {"electrons_per_atom": 4.7, "centre_eV": -3.09, "lower_mark_eV": -5.3, "upper_mark_eV": -1.0}}, "shares_within_0.3_eV_of_the_valence_band_top_percent": {"S 3p": 49, "V 3d": 30, "Cr 3d": 15, "Ag 4d": 2, "the rest": 4}, "shares_within_0.3_eV_of_the_conduction_band_bottom_percent": {"V 3d": 59, "S 3p": 26, "Cr 3d": 9, "Ag 4d": 1, "the rest": 5}, "shares_of_the_highest_filled_state_percent": {"S 3p": 49, "V 3d": 34, "Cr 3d": 13, "Ag 4d": 1, "the rest": 2}, "shares_of_the_lowest_empty_state_percent": {"V 3d": 59, "S 3p": 16, "Cr 3d": 14, "the rest": 10}, "other_spins_edge_below_the_valence_band_top_eV": 0.02, "other_spins_edge_above_the_conduction_band_bottom_eV": 0.54, "top_and_bottom_have_opposite_spins": false}, "ground_state": {"method": "r²SCAN", "program": "our DFT code", "energy_above_hull_meV_per_atom": 46, "magnetic_order": "ferromagnetic", "kind_of_order_is_decided_in_this_method": false}, "notes_on_the_results": {"notes": ["Energies are from the valence-band top, and states are counted down to −12 eV, or −17 for Cr 3d, V 3d and S 3p. A shell may have gaps between its marks, so its centre is a mean and needn't be a level. Weight in a distant band can pull a mark far out, and the centre too.", "The remaining notes are on the crystal's structure and ground state.", "The crystal's relaxation began in space group C2/m with 11 atoms in the primitive cell, and didn't keep that symmetry.", "The magnetic order is undecided, since an order that lay near or below parallel spins in rougher runs has no final run on this structure.", "Without a U, the gap in r²SCAN of a compound with moments on an open d shell can be several times too narrow."]}, "run_times": {"this_property": ["Our DFT code, r²SCAN single point with density of states (44 atoms, 4×4×4 k-mesh, 7×7×7 k-mesh for the density of states, spin-polarised): 11 min on 16 vCPUs (AMD EPYC)."]}}